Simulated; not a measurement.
{"formula": "BaSrCu2Se2F2", "space_group": "P4mm", "property": "point defect", "of": {"defect": "F vacancy"}, "method": {"name": "DD-RSH-CAM supercell at one k-point, with the atoms held where r²SCAN left them after a search in PBEsol, and corrected for its size", "program": "VASP 6.6.1, with our DFT code for the band gap and the permittivities, and pydefect 0.10.1 for the correction", "known_error": "Seven anion vacancies' levels were 0.2 eV from measured ones on average."}, "notes": ["Charges from +1 to −1 were calculated, in a supercell of 64 atoms whose images lie 11.7 Å apart. There, at one mean-value k-point, away from Γ, VASP relaxed six defect structures with PBEsol, and then, with r²SCAN, the best at each charge that the defect held. A relaxation stops, often at its first step in the second functional, once it is predicted to gain under 4 meV more in the first or 8 meV in the second, and that gain is counted. One that runs out of steps may have up to 50 meV left. The size correction (after Kumagai and Oba) uses a static permittivity of 11.9 to 13.1 by axis.", "The remaining notes are on the crystal's structure and ground state.", "r²SCAN puts Cu's and Ag's filled d levels too high, so such a compound's gap is typically 0.6 to 1.1 eV too narrow, and can close."], "caution": "Some of these results are doubtful; see the notes after them.", "values": {"stable_charges": null, "transition_levels": null}, "structure": {"cell": {"a": 4.134, "c": 9.022}, "sites": [["Ba", "1a", 0, 0, 0], ["Sr", "1b", 0.5, 0.5, 0.3323], ["Cu", "2c", 0.5, 0, 0.659], ["Se", "1a", 0, 0, 0.501], ["Se", "1b", 0.5, 0.5, 0.8199], ["F", "2c", 0.5, 0, 0.1803]], "relaxed_in": "r²SCAN", "starting_structure": "a calculated one from the Open Quantum Materials Database"}, "ground_state": {"method": "r²SCAN", "program": "our DFT code", "energy_above_hull_meV_per_atom": 6, "magnetic_order": "none"}, "notes_on_the_results": {"notes": ["VASP then ran DD-RSH-CAM on three of the defect's structures and on the perfect cell, with the atoms held. Those are the states that were stable in r²SCAN or might become so, and the hybrid hasn't tested any other charge. The valence-band top is the perfect cell's highest level, moved by r²SCAN's step from its k-point to the true top, and the gap of 3.4 eV is DD-RSH-CAM's by our DFT code. DD-RSH-CAM's share of exact exchange falls from 100% at short range to 18% at long range, which is the inverse of the crystal's electronic permittivity, and is half way between at 0.4 Å. In our tests DD-RSH-CAM gives Cu₂O its measured gap, but makes those of CuCl, CuBr and CuI 0.5 to 0.8 eV too wide.", "Its levels in DD-RSH-CAM aren't settled, since at a charge of −1 a carrier has a wide orbital, which in so small a cell gains up to 0.3 eV too much by exchange with itself.", "Counting from the valence-band top, the study from r²SCAN's energies, in HSE06's gap of 2.5 eV, has (+1/0) at 1.65 eV. That puts (+1/0) 0.88 eV below HSE06's conduction-band bottom.", "These further numbers aren't settled. By DD-RSH-CAM's own states, at +1, 0 and −1, (+1/0) lies 1.23 eV below the conduction-band bottom, and (0/−1) lies 0.04 eV below the conduction-band bottom. The energy of so spread an electron depends on the cell. At its one k-point, the perfect crystal's lowest empty level lies 0.46 eV above the conduction-band bottom, and the electron gains up to 0.31 eV by exchange with itself."]}, "run_times": {"this_property": ["Our DFT code, r²SCAN DFPT permittivity and Born charges with their ground state (8 atoms, 100 k-points, further k-points of its own for the field's response): 73 s on 4 vCPUs (AMD EPYC).", "Our DFT code, RPA@r²SCAN dielectric matrix at one q-point with its ground state (8 atoms, 4 k-points, 643 empty bands, 150 eV screening cutoff): 7 s on 16 vCPUs (AMD EPYC).", "Our DFT code, DD-RSH-CAM single point (8 atoms, 64 k-points): 43 s on 16 vCPUs (Intel Xeon).", "Our DFT code, r²SCAN single point (8 atoms, 64 k-points): 7 s on 4 vCPUs (Intel Xeon).", "Our DFT code, HSE06 single point (8 atoms, 64 k-points): 15 s on 16 vCPUs (AMD EPYC).", "Our DFT code, r²SCAN single point with band energies (8 atoms, 128 k-points, bands at 4 k-points): 12 s on 4 vCPUs (Intel Xeon).", "Our DFT code, r²SCAN DFPT Γ-point phonons, permittivity and Born charges with their ground state (8 atoms, 100 k-points, further k-points of its own for the field's response): 36 s on 16 vCPUs (AMD EPYC).", "pydefect, finite-size charge corrections, 7 runs: 1 to 3 s each on 4 vCPUs, summing to 14 s.", "Its runs, timed or not, include those on the perfect crystal, and the semilocal search for the defect's structures."]}}